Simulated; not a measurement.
{"formula": "MgIr3", "space_group": "Imm2", "property": "Bader charges", "method": {"name": "r²SCAN, with Bader's analysis of the density", "program": "our DFT code", "known_error": "In our tests on over 100 crystals, our DFT code's and VASP's mean charges of an element differed by 0.01 e in the median, and by about 0.3 e at most, in perchlorates, where our DFT code's match a calculation with all the electrons."}, "notes": ["Sites are numbered by element in the order of the structure's list, and are given only where an element's atoms differ by 0.05 e or more.", "A Bader charge is not an oxidation state: in a salt it's usually smaller, and in an alloy it also counts how the atoms share the space.", "Our own script averages the atoms' charges, and gives any maximum of the density on a bond between two like atoms of a non-metal or metalloid to those atoms.", "Electrons between the atoms, as in an electride, count as an atom's unless the density has a maximum there.", "The values leave out spin–orbit coupling."], "values": {"mean_charges_e": {"Mg": 1.63, "Ir": -0.54}, "charges_of_unlike_sites_e": {"Ir1": -0.62, "Ir2": -0.5}, "mean_basin_volumes_Å3": {"Mg": 4.8, "Ir": 17.6}}, "structure": {"cell": {"a": 2.748, "b": 8.797, "c": 4.761}, "sites": [["Mg", "2a", 0, 0, 0], ["Ir", "2b", 0, 0.5, 0.0154], ["Ir", "4d", 0, 0.2444, 0.3267]], "relaxed_in": "r²SCAN", "starting_structure": "a calculated one, made by putting other elements into a structure from the Materials Project or the Crystallography Open Database and relaxing it with the learned potential PET-OMat"}, "ground_state": {"method": "r²SCAN", "program": "our DFT code", "energy_above_hull_meV_per_atom": 0, "magnetic_order": "none"}, "run_times": {"this_property": ["Our DFT code, r²SCAN single point with Bader charges (4 atoms, 3,645 k-points): 38 s on 4 vCPUs (AMD EPYC)."]}}